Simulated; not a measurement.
{"formula": "Ba2CaCu2HgO6", "space_group": "P4/mmm", "property": "surface energy and band edges", "of": {"face": "(0 0 1)", "terminations": ["O, with Ba at 0.97 Å beneath it as cut", "Hg, with O at 1.98 Å beneath it as cut"]}, "method": {"name": "r²SCAN on a slab, with HSE06 for the band edges that are marked so", "program": "dft", "known_error": "Magnets with a gap are untested, and on ten faces of other crystals ionisation energies were on average 0.8 eV too low in r²SCAN and 0.4 eV off in HSE06, and up to 1.7 and 1.1 too low."}, "notes": ["The slab was started in the crystal's magnetic order, and no other was tried at the face.", "The band edges given are the crystal's own.", "The surface stress is rough: in our test on one face of a metal, it went from 0.8 to 1.9 N/m with the mesh and the thickness.", "The moments are sizes, for each element's outermost atoms, however deep those lie. Each is within a sphere whose radius is about 0.4 of its atom's shortest bond, so a change in that bond at the face changes the value by that alone.", "The cut breaks 6.7 Hg–O (1.98 Å) bonds per nm², for the two new faces together.", "The slab's two sides differ, so its energy and stress are their means, and any pair of numbers is in the order of the terminations.", "The slab's atoms weren't shaken in DFT, so any distortion that orders the orbitals at the face may have been missed. In our tests with a U on six faces whose ions have a choice of orbitals, shaking lowered two surface energies, by 12 and 23%.", "The slab is bare and stoichiometric. A learned potential (PET-OMat) chose its cut and starting positions, from which r²SCAN relaxed it, with its middle held. A reconstruction may have been missed.", "The values leave out spin–orbit coupling.", "The remaining notes are on the crystal's structure and ground state.", "r²SCAN can choose the wrong magnetic order, or give one to a crystal that really has none."], "caution": "Some of these results are doubtful; see the notes after them.", "structure": {"cell": {"a": 3.863, "c": 12.823}, "sites": [["Ba", "2g", 0, 0, 0.2706], ["Ca", "1a", 0, 0, 0], ["Cu", "2h", 0.5, 0.5, 0.1169], ["Hg", "1d", 0.5, 0.5, 0.5], ["O", "2h", 0.5, 0.5, 0.346], ["O", "4i", 0, 0.5, 0.1214]], "relaxed_in": "r²SCAN", "starting_structure": "a calculated one from the Materials Project", "slab": {"atoms": 48, "thickness_A": 25.6, "surface_cell": {"a": 5.46, "b": 5.46, "gamma": 90.0}}}, "values": {"mean_surface_energy_J_per_m2": 1.06, "ionisation_energy_eV": [2.94, 4.76], "electron_affinity_eV": [2.65, 4.48], "ionisation_energy_hse06_eV": [3.7, 5.01], "electron_affinity_hse06_eV": [2.21, 3.52], "work_function_eV": [3.01, 4.83], "mean_tensile_surface_stress_averaged_over_directions_N_per_m": 1.0, "outer_atoms_move_out_from_slab_middle_A": [{"O": -0.7}, {"Hg": -0.03}], "moment_within_spheres_of_topmost_atoms_μB": [{"Cu": 0.69}, {"Cu": 0.33}], "their_moment_within_spheres_in_the_crystal_μB": [{"Cu": 0.47}, {"Cu": 0.47}]}, "ground_state": {"method": "r²SCAN", "program": "dft", "energy_above_hull_meV_per_atom": 0, "magnetic_order": "antiferromagnetic"}, "notes_on_the_results": {"notes": ["Those differ slightly, which adds to the error of any difference between the runs, and can by itself fail a check.", "Relaxing forms new Cu–O bonds of 1.98 Å.", "The slab has no gap. That may be because its faces have states of their own or charge passes between them, but also because its d or f electrons have filled other orbitals than in the crystal, so all its values are doubtful.", "HSE06 was run on a mesh that is coarse for a slab with no gap, so its band edges are less sure.", "HSE06 changes the step in potential across the face by 0.7 eV, far more than usual, so its band edges are less sure.", "Another cut of this face, which the learned potential puts about as low or lower, wasn't calculated to the end or failed a check.", "The remaining notes are on the crystal's structure and ground state.", "Without a U, the gap in r²SCAN of a compound with moments on an open d shell can be several times too narrow."]}, "run_times": {"this_property": ["The learned potential PET-OMat, first guess at the structure, which DFT may not use (24 atoms): 6 s on 4 vCPUs (AMD EPYC).", "The learned potential PET-OMat, screening and relaxations of candidate slabs, 5 runs: from 93 s (at most 96 atoms, 1 face) to 6.6 min (at most 193 atoms, 5 faces) on 16 vCPUs (AMD EPYC), summing to 18 min.", "r²SCAN relaxation in a fixed cell, 11 runs (spin-polarised, cell with vacuum): from 45 s (24 atoms, 25 k-points, 5 steps) to 28 min (144 atoms, 15 k-points, 15 steps) on 16 vCPUs (AMD EPYC), summing to 90 min.", "r²SCAN single point, 17 runs (spin-polarised): from 11 s (24 atoms, 108 k-points) to 16 min (144 atoms, 28 k-points, cell with vacuum) on 16 vCPUs (AMD EPYC), summing to 76 min.", "HSE06 single point with band energies (24 atoms, 16 k-points, bands at 4 k-points, spin-polarised): 71 s on 16 vCPUs (AMD EPYC).", "r²SCAN single point with band energies, 2 runs (24 atoms, bands at 1 k-point, spin-polarised): 21 s (16 k-points) and 35 s (64 k-points) on 4 vCPUs (AMD EPYC).", "r²SCAN single point with band energies (120 atoms, 16 k-points, bands at 15 k-points, spin-polarised, cell with vacuum): 6.1 min on 16 vCPUs (AMD EPYC).", "HSE06 single point, 2 runs (96 atoms, spin-polarised, cell with vacuum): 22 min (6 k-points) and 55 min (9 k-points) on 32 vCPUs (Intel Xeon).", "HSE06 single point, 2 runs (spin-polarised, cell with vacuum): 3.2 min (24 atoms, 16 k-points) and 26 min (72 atoms, 9 k-points) on 16 vCPUs (AMD EPYC).", "r²SCAN single point (48 atoms, 36 k-points, spin-polarised, cell with vacuum): 14 min on 16 vCPUs (AMD EPYC).", "r²SCAN single point (48 atoms, 100 k-points, spin-polarised, cell with vacuum): 54 min on 32 vCPUs (Intel Xeon).", "r²SCAN single point, with its SCF unconverged (48 atoms, 100 k-points, spin-polarised, cell with vacuum): 69 min on 16 vCPUs (AMD EPYC).", "Together these used 151 vCPU-hours.", "These runs were for 5 cuts of its faces together."]}}